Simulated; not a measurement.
{"formula": "Sr2BiAlTe5", "space_group": "Cmc2_1", "property": "relaxed structure and formation energy", "method": {"name": "r²SCAN+rVV10", "program": "dft"}, "notes": ["A learned potential took the relaxation's first steps, and DFT finished it. No distortion of lower symmetry was looked for, except any that an order of spins or orbitals brings, so the crystal may be unstable against one.", "The values with spin–orbit coupling rest on a further run, with no atom moved. All the others leave it out. In our tests on four compounds of Pb, formation energies lay 0.12 eV per atom below measured enthalpies on average without the coupling, and 0.03 below with it.", "The hull is built from a list of measured and predicted phases of these elements, in the same method. Most of those were relaxed by a learned potential and then loosely by DFT, which in a few left the potential's cell as it was.", "Without spin–orbit coupling, which lowers free atoms of Tl, Pb, Bi and Po, the cohesive energy is too high.", "A label such as Sr1 counts that element's sites, in the structure's order.", "Our list of phases has no other structure of this formula, so none was compared.", "Without spin–orbit coupling, the gap in r²SCAN+rVV10 of a compound of Pb, Bi or Po can be far wider than the real one, as it is in PbTe and Bi₂Te₃.", "With spin–orbit coupling a gap in r²SCAN+rVV10 is usually too narrow, so it needn't be nearer the real one than the gap without."], "values": {"formation_energy_eV_per_atom": -1.126, "energy_above_hull_meV_per_atom": 17, "cohesive_energy_eV_per_atom": 3.65, "band_gap_eV": 1.52, "gap_is_direct": false, "least_direct_gap_eV": 1.59, "density_g_per_cm3": 5.77, "volume_Å3_per_atom": 33.57, "magnetic_order": "none", "formation_energy_with_spin_orbit_eV_per_atom": -1.094, "band_gap_with_spin_orbit_eV": 1.05, "least_direct_gap_with_spin_orbit_eV": 1.17, "dimensions_of_bonding": 3, "is_polar": true, "nearest_neighbours_Å": {"Al–Te": 2.57, "Bi–Te": 2.98, "Sr–Te": 3.34}, "neighbours": {"Sr1": "8 Te at 3.35 to 3.65 Å", "Sr2": "7 Te (4 at 3.34, 2 at 3.46 and 1 at 3.81 Å) [1 more Te at 4.29 Å]", "Bi": "6 Te at 2.98 to 3.34 Å [BiTe₆ octahedron, uneven bonds, angles 83 to 93°]", "Al": "4 Te (1 at 2.57, 1 at 2.64 and 2 at 2.69 Å) [AlTe₄ tetrahedron, angles 101 to 114°]", "Te1": "2 Al at 2.69 Å (110° apart), 1 Bi at 3.34 Å and 1 Sr at 3.65 Å", "Te2": "2 Bi at 3.07 Å (92° apart) and 3 Sr (1 at 3.42 and 2 at 3.46 Å)", "Te3": "1 Al at 2.64 Å, 2 Bi at 3.21 Å and 3 Sr (2 at 3.62 and 1 at 3.81 Å)", "Te4": "1 Bi at 2.98 Å and 4 Sr (2 at 3.34 and 2 at 3.35 Å)", "Te5": "1 Al at 2.57 Å and 4 Sr (2 at 3.34 and 2 at 3.41 Å)"}, "shortest_distances_of_other_pairs_Å": {"Bi–Al": 3.94}, "lowest_mixture_of_other_formulas": [{"formula": "SrAl2Te4", "space_group": "P4/nbm", "share_of_atoms": 0.389, "formation_energy_eV_per_atom": -1.0, "structure_is_by_analogy": true}, {"formula": "SrTe", "space_group": "Fm-3m", "share_of_atoms": 0.333, "formation_energy_eV_per_atom": -2.04, "structure_is_from": "the Materials Project"}, {"formula": "Bi2Te3", "space_group": "R-3m", "share_of_atoms": 0.278, "formation_energy_eV_per_atom": -0.268, "structure_is_from": "the Materials Project"}], "energy_above_that_mixture_meV_per_atom": 17}, "structure": {"cell": {"a": 4.393, "b": 19.817, "c": 13.879}, "sites": [["Sr", "4a", 0, 0.1132, 0], ["Sr", "4a", 0, 0.1248, 0.356], ["Bi", "4a", 0, 0.2058, 0.6531], ["Al", "4a", 0, 0.4417, 0.2587], ["Te", "4a", 0, 0.0371, 0.6514], ["Te", "4a", 0, 0.2856, 0.9996], ["Te", "4a", 0, 0.3151, 0.3192], ["Te", "4a", 0, 0.3555, 0.6765], ["Te", "4a", 0, 0.4943, 0.9198]], "relaxed_in": "r²SCAN+rVV10", "before_relaxation": {"source": "a calculated one from the Alexandria database", "space_group": "Cmc2_1", "cell": {"a": 4.431, "b": 20.127, "c": 13.965}, "sites": [["Sr", "4a", 0, 0.1126, 0], ["Sr", "4a", 0, 0.1237, 0.3566], ["Bi", "4a", 0, 0.2076, 0.6513], ["Al", "4a", 0, 0.4397, 0.2531], ["Te", "4a", 0, 0.041, 0.6443], ["Te", "4a", 0, 0.2833, 0.9964], ["Te", "4a", 0, 0.3146, 0.3164], ["Te", "4a", 0, 0.357, 0.6764], ["Te", "4a", 0, 0.4961, 0.9145]]}}, "notes_on_the_results": {"notes": ["Through its 8 Te, Sr1 shares faces with 2 Sr, edges with 4 Sr, 3 Bi and 2 Al, and corners with 4 Sr, 3 Bi and 2 Al. Through its 7 Te, Sr2 shares faces with 2 Sr, edges with 4 Sr and 3 Bi, and corners with 4 Sr, 2 Bi and 3 Al. Through its 6 Te, Bi shares edges with 6 Sr, 2 Bi and 2 Al, and corners with 5 Sr. Through its 4 Te, Al shares edges with 2 Sr and 2 Bi, and corners with 5 Sr and 2 Al (Al–Te–Al 110°).", "The formation energy is relative to fcc Sr (ferromagnetic in r²SCAN+rVV10, unlike the real metal; the moments lower that metal by about 8 meV per Sr atom), rhombohedral Bi, fcc Al and trigonal Te.", "No moments survive from a start with parallel spins.", "The band gap is indirect, from a point near k = (0.2, 1, 0) to Γ. The least direct gap lies at Γ. Here k is in the reciprocal axes of the conventional cell."], "on_the_method": {"known_error": "On compounds with a large volume per atom in our tests, it missed measured formation enthalpies by 0.06 eV per atom and volumes by 1.7% on average. Its competing phases and elements may have used any of our builds. Put on one zero, their energies agreed within 0.13 meV per atom in nine of ten, but about one magnetic run in fifty ended in another state."}}, "run_times": {"relaxation_and_ground_state": ["The learned potential PET-MAD, first guess at the structure, which DFT may not use (18 atoms): 15 s on 4 vCPUs (AMD EPYC).", "r²SCAN+rVV10 single point, 2 runs (18 atoms): 20 s (10 k-points) and 50 s (20 k-points, spin-polarised) on 4 vCPUs (AMD EPYC).", "r²SCAN+rVV10 single point (18 atoms, 80 k-points): 19 s on 16 vCPUs (AMD EPYC).", "r²SCAN+rVV10 relaxation (18 atoms, 20 k-points, 7 steps): 21 s on 16 vCPUs (AMD EPYC).", "r²SCAN+rVV10 single point with band energies, 2 runs (18 atoms, 20 k-points): 16 s (bands at 21 k-points) and 31 s (bands at 54 k-points) on 16 vCPUs (AMD EPYC).", "r²SCAN+rVV10+SOC single point with band energies, 2 runs (18 atoms, 10 k-points): 31 s (with a search for the band edges over many further k-points) and 47 s (bands at 11 k-points) on 16 vCPUs (AMD EPYC).", "Together these used 50 vCPU-minutes."]}}